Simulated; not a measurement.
{"formula": "RbAgS3", "space_group": "C2/c", "property": "orbital make-up of the electronic states", "method": {"name": "r²SCAN+rVV10, with Löwdin's projections of the states", "program": "our DFT code", "known_error": "In our tests on 61 crystals, our DFT code and VASP agreed within 0.05 eV on a centre and 1 point on a share nine times in ten, but another choice of orbitals often changes a share by 10 to 60% of itself, and typically moves a centre by 0.1 eV, or by 0.3 for an early metal's d and 0.7 for a metal's p."}, "notes": ["Our DFT code projects the states on free atoms' orbitals, made orthogonal by Löwdin's method, and our own script averages over energy, so counts and shares are approximate.", "A shell's centre is the mean energy of the middle 80% of its filled states, over all its element's atoms, and its marks are the means around their 10% and 90% points. Its count includes its share of the bonds, so a formally empty shell has one too.", "Energies are from the valence-band top, and states are counted down to −12 eV, or −17 for Rb 4p and S 3p. A shell may have gaps between its marks, so its centre is a mean and needn't be a level. Weight in a distant band can pull a mark far out, and the centre too.", "The shares of the highest filled and the lowest empty state are means over any states that are degenerate with them. Those within 0.3 eV can differ, since a flatter band nearby can outweigh that state.", "The rest of the states lies in shells that aren't named, such as most elements' outer s, or in no orbital, as between the atoms. Most metals' empty p shells aren't projected on, so their neighbours' counts and shares take in part of that weight.", "These states are calculated without spin–orbit coupling, which would split Rb 4p.", "The remaining notes are on the crystal's structure and ground state.", "r²SCAN+rVV10 puts Cu's and Ag's filled d levels too high, so such a compound's gap is typically 0.6 to 1.1 eV too narrow, and can close."], "structure": {"cell": {"a": 6.164, "b": 11.961, "c": 7.408, "beta": 108.46}, "sites": [["Rb", "4e", 0, 0.1603, 0.25], ["Ag", "4e", 0, 0.4501, 0.25], ["S", "4e", 0, 0.8143, 0.25], ["S", "8f", 0.2531, 0.0837, 0.9341]], "relaxed_in": "r²SCAN+rVV10", "starting_structure": "a calculated one from the Alexandria database"}, "values": {"filled_shells": {"Rb 4p": {"electrons_per_atom": 6.0, "centre_eV": -11.1, "lower_mark_eV": -11.3, "upper_mark_eV": -10.8}, "Ag 4d": {"electrons_per_atom": 9.8, "centre_eV": -3.94, "lower_mark_eV": -5.2, "upper_mark_eV": -2.5}, "S 3p": {"electrons_per_atom": 4.5, "centre_eV": -3.42, "lower_mark_eV": -7.6, "upper_mark_eV": -0.8}}, "shares_within_0.3_eV_of_the_valence_band_top_percent": {"S 3p": 78, "Ag 4d": 9, "the rest": 13}, "shares_within_0.3_eV_of_the_conduction_band_bottom_percent": {"S 3p": 62, "Ag 4d": 5, "the rest": 34}, "shares_of_the_highest_filled_state_percent": {"S 3p": 74, "Ag 4d": 9, "the rest": 17}, "shares_of_the_lowest_empty_state_percent": {"S 3p": 55, "Ag 4d": 5, "the rest": 39}}, "ground_state": {"method": "r²SCAN+rVV10", "program": "our DFT code", "energy_above_hull_meV_per_atom": 57, "magnetic_order": "none"}, "notes_on_the_results": {"notes": ["The highest energy at which Rb 4p holds most of the states is −10.83 eV, with no empty range between that and the next filled states."]}, "run_times": {"this_property": ["Our DFT code, r²SCAN+rVV10 single point with density of states (10 atoms, 100 k-points, 968-point k-mesh for the density of states): 33 s on 16 vCPUs (Intel Xeon)."]}}